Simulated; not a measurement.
{"formula": "La2O3", "space_group": "P-3m1", "property": "point defect", "of": {"defect": "interstitial H"}, "method": {"name": "HSE06 supercell at one k-point, with the atoms relaxed from where r²SCAN left them after a search in PBEsol, and corrected for its size, with r²SCAN's changes of energy in a larger supercell of 120 atoms", "program": "VASP 6.6.1, with our DFT code for the band gap and the permittivities, and pydefect 0.10.1 for the correction", "known_error": "Hydrogen's levels were 0.09 eV from measured ones on average in eight semiconductors, though in wide gaps it came out deep where a shallow state is also seen; those tests had no larger supercell and no relaxation in the hybrid."}, "notes": ["Charges from +1 to −1 were calculated, in a supercell of 60 atoms whose images lie 10.0 Å apart. There, at one mean-value k-point, away from Γ, VASP relaxed 13 defect structures with PBEsol, and then, with r²SCAN, the best at each charge that the defect held. A relaxation stops, often at its first step in the second functional, once it is predicted to gain under 4 meV more in the first or 8 meV in the second, and that gain is counted. One that runs out of steps may have up to 50 meV left. The size correction (after Kumagai and Oba) uses a static permittivity of 26 to 27 by axis.", "Only its likeliest places were calculated, so a lower one may have been missed. Only the nearest neighbours are listed, so longer bonds may be left out.", "The remaining notes are on the crystal's structure and ground state.", "The gap in r²SCAN is typically 20 to 30% too narrow, by our tests."], "caution": "Some of these results are doubtful; see the notes after them.", "values": {"host_band_gap_eV": 5.28, "stable_charges": null, "transition_levels": [{"charges": "+1/-1", "above_valence_band_eV": null, "below_conduction_band_eV": null}]}, "structure": {"cell": {"a": 3.935, "c": 6.126}, "sites": [["La", "2d", "1/3", "2/3", 0.2461], ["O", "1a", 0, 0, 0], ["O", "2d", "1/3", "2/3", 0.6461]], "relaxed_in": "r²SCAN", "starting_structure": "a calculated one from the Materials Project"}, "ground_state": {"method": "r²SCAN", "program": "our DFT code", "energy_above_hull_meV_per_atom": 0, "magnetic_order": "none"}, "notes_on_the_results": {"notes": ["VASP then relaxed the perfect cell and three of the defect's structures in HSE06, on the same lattice. The perfect cell's atoms moved by up to 0.01 Å, which gained 0.01 eV, and the defect's structures were given the same moves beforehand. The valence-band top is the perfect cell's highest level, moved by r²SCAN's step from its k-point to the true top. The gap of 5.28 eV is HSE06's by our DFT code on r²SCAN's structure, less the 0.01 eV by which relaxing narrowed it at the cell's k-point.", "With r²SCAN, VASP also relaxed the states that are stable or nearly so in a larger supercell, of 120 atoms whose images lie 13.6 Å apart, and corrected them likewise. That changed their energies by +0.02 eV at +1 and −0.01 eV at −1. HSE06 wasn't run in that cell, and its energies at those charges are given the same changes.", "As the Fermi level rises through the gap, the defect's charge seems to go from +1 to −1. (+1/−1) isn't settled: at a charge of 0, the search for a trapped electron found only one that has at most a quarter of its orbital on any one atom, and whose depth this method can't give. Whatever that state's energy, the charges +1 and −1 cross 3.31 eV above the valence-band top and 1.97 eV below the conduction-band bottom, so the donor level is at least that deep. The charge of −1 may not be stable at all, since the state at a charge of 0 may lie lower.", "Counting from the valence-band top, the study from r²SCAN's energies, in HSE06's gap of 5.29 eV on r²SCAN's structure, has (+1/−1) unsettled at 3.21 eV.", "At a charge of +1, it has 1 O at 0.98 Å. At a charge of −1, it has 8 O at 2.56 to 3.00 Å and 6 La at 2.64 Å.", "The defect's own relaxation in HSE06 gained 0.01 eV at +1 and 0.00 eV at −1.", "From H₂ gas at 1000 K and 1 bar, whatever else that would form, H⁺ costs −1.88 eV with the Fermi level at the valence-band top.", "Much of the conduction-band bottom lies on La, whose 4f levels r²SCAN misplaces, so the defect's levels are less sure than usual.", "These further numbers aren't settled. A state at a charge of 0 isn't counted, since a carrier is held only weakly or loosely, and a distortion that wasn't calculated might trap it. If it is counted, then by HSE06's own states, at +1, 0 and −1, the metastable (+1/0) lies 0.37 eV below the conduction-band bottom, and the uncounted state at a charge of 0 misses being stable by 1.59 eV.", "HSE06 often makes so wide a gap too narrow, by a few tenths of an eV or, in the widest, by over 2 eV, so levels may lie further from one edge or both than is given, and one just inside the true gap may be missed."]}, "run_times": {"this_property": ["Our DFT code, r²SCAN single point (5 atoms, 144 k-points): 5 s on 4 vCPUs (AMD EPYC).", "Our DFT code, HSE06 single point with band energies (5 atoms, 75 k-points, bands at 7 k-points): 27 s on 16 vCPUs (AMD EPYC).", "Our DFT code, r²SCAN single point with band energies (5 atoms, 288 k-points, bands at 4 k-points): 5 s on 4 vCPUs (AMD EPYC).", "Our DFT code, r²SCAN DFPT Γ-point phonons, permittivity and Born charges with their ground state (5 atoms, 144 k-points, further k-points of its own for the field's response): 17 s on 4 vCPUs (AMD EPYC).", "pydefect, finite-size charge corrections, 22 runs: 2 to 4 s each on 4 vCPUs, summing to 50 s.", "Its runs, timed or not, include those on the perfect crystal, and the semilocal search for the defect's structures."]}}